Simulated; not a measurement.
{"formula": "Ca14Si19", "space_group": "R-3c", "property": "pair of antisites", "of": {"defect": "Ca and Si on each other's sites", "charge": 0}, "method": {"name": "r²SCAN supercell, relaxed in a fixed cell", "program": "dft", "known_error": "It wasn't checked against measurement; in our tests larger cells changed it by up to 0.52 eV, and may change it by more where the two atoms aren't neighbours or leave their sites."}, "notes": ["Two nearby atoms of unlike elements, from among Ca and Si, were exchanged in a supercell of 66 atoms that repeats every 8.6 Å, and all atoms were relaxed in the fixed cell.", "An element's sites are numbered in the order in which the structure lists them."], "values": {"energy_to_exchange_two_nearby_atoms_eV": 2.37}, "structure": {"cell": {"a": 8.647, "c": 68.459}, "sites": [["Ca", "6b", 0, 0, 0], ["Ca", "12c", 0, 0, 0.0548], ["Ca", "12c", 0, 0, 0.1099], ["Ca", "18e", 0.2498, 0, 0.25], ["Ca", "36f", 0.0044, 0.2445, 0.187], ["Si", "12c", 0, 0, 0.1528], ["Si", "12c", 0, 0, 0.219], ["Si", "18e", 0.5854, 0, 0.25], ["Si", "36f", 0.0104, 0.2801, 0.7199], ["Si", "36f", 0.0235, 0.4288, 0.809]], "relaxed_in": "r²SCAN", "starting_structure": "a calculated one from the Materials Project"}, "ground_state": {"method": "r²SCAN", "program": "dft", "energy_above_hull_meV_per_atom": 3, "magnetic_order": "none"}, "notes_on_the_results": {"notes": ["The cheapest pair that stays exchanged is Ca1–Si1 (5.08 Å), whose exchange takes 2.37 eV.", "The mean distance to the atoms that were nearest to each site goes from 3.42 to 3.34 Å with Si on Ca1's site (6 Ca and 6 Si, which end at 2.56 to 4.25 Å) and from 2.53 to 3.31 Å with Ca on Si1's site (3 Si). Those atoms are each site's nearest before the swap, and needn't be so afterwards. The distances that shorten by 0.4 Å or more, to under 3.6 Å, are 1 Ca–Si from 3.75 to 2.97 Å, 3 Ca–Si from 3.60 to 3.13 Å, 4 Ca–Si from 4.48 to 3.24 Å, 3 Si–Si from 3.23 to 2.56 Å and 3 Si–Si from 4.09 to 3.47 Å. In all, 4 Si and 4 Ca move by 0.9 to 1.2 Å.", "A learned potential (PET-OMat) gave DFT its first guesses, and found no other low minimum by pushing the atoms around this pair, leaving aside any in which it goes back. Also relaxed: Ca2–Si4 (3.11 Å), 0.73 eV higher; another Ca2–Si4 (3.11 Å), 0.74 eV higher; Ca3–Si4 (3.24 Å), 1.24 eV higher; another Ca3–Si4 (3.24 Å), 1.24 eV higher; Ca1–Si4 (4.79 Å), 1.26 eV higher; Ca3–Si1 (6.95 Å), 1.86 eV higher; Ca5–Si5 (5.14 Å), 2.27 eV higher; Ca4–Si4 (4.60 Å), 2.28 eV higher; another Ca4–Si4 (4.60 Å), 2.28 eV higher; Ca2–Si4 (5.15 Å), 2.29 eV higher; Ca3–Si4 (4.97 Å), 2.85 eV higher; Ca4–Si3 (3.13 Å), 3.01 eV higher; and 1 more. Part of that comparison is only on the relaxation's coarser k-points. Ca5–Si5 (3.22 Å), Ca3–Si1 (2.94 Å), Ca5–Si5 (2.97 Å), Ca5–Si1 (3.14 Å), Ca4–Si2 (3.03 Å), Ca5–Si5 (3.11 Å), Ca4–Si4 (3.12 Å), Ca4–Si4 (3.02 Å), Ca2–Si3 (3.25 Å), Ca5–Si2 (3.03 Å), Ca3–Si3 (3.17 Å), Ca5–Si5 (3.08 Å), Ca3–Si5 (3.29 Å), Ca5–Si4 (3.25 Å), Ca5–Si5 (4.77 Å), another Ca4–Si2 (3.03 Å), another Ca2–Si3 (3.25 Å), a third Ca2–Si3 (3.25 Å), another Ca3–Si3 (3.17 Å), a third Ca3–Si3 (3.17 Å) and another Ca3–Si5 (3.29 Å) don't count, since on relaxing one of the two atoms goes back to its own site, or to another site of its element, or a like atom takes the site that it left. Further pairs were relaxed only with that potential, which puts Ca4–Si3 (2.90 Å), Ca5–Si4 (3.12 Å), Ca1–Si5 (3.23 Å) and 16 more higher, though it can misrank them, but can't rule out Ca3–Si5 (6.62 Å)."]}, "run_times": {"this_property": ["The learned potential PET-OMat, relaxations of a supercell with an antisite pair, 2 runs (66 atoms): 95 s (36 defect positions) and 2.2 min (19 defect positions) on 16 vCPUs.", "r²SCAN relaxation in a fixed cell, 29 runs (66 atoms, 16 k-points): from 20 s (5 steps) to 11 min (32 steps) on 16 vCPUs, summing to 78 min.", "r²SCAN single point, 5 runs (66 atoms): from 9 s (16 k-points) to 2.6 min (98 k-points) on 16 vCPUs (AMD EPYC), summing to 6.5 min.", "Together these used 24 vCPU-hours.", "Its runs, timed or not, include those on the perfect crystal."]}}